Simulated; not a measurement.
{"series": "Splitting the dimer of MMe2(OH), in the gas", "what_changes": "the central atom, M", "about": "These values are gathered from the members' own records, and the series may have further members that aren't given here. A pair of members is compared in the methods that have both. The methods disagree on it if two put it in opposite orders, each by more than any stated margin, and it's otherwise too close to tell if one is within that margin. Signs are counted likewise. A percentage is null where the mean size is within the margin. Agreement between methods doesn't show that they're right.", "quantities": [{"quantity": "the reaction's enthalpy at 298 K, in kJ/mol", "methods_and_checks": ["Single points, in Gaussian bases, on PBE0-D3(BJ) structures, with shared vibrational and spin–orbit terms. CCSD(T) is in a triple-zeta basis, with MP2's correction to quadruple zeta. A member may never have been made. The check that follows covers only the members that are marked as within it. On 20 measured enthalpies of splitting dimers (halides of Li, Na, K, Al, Ga, In, Sn and Fe, and Al2Me6), ωB97M-V is off by a mean of 5 kJ/mol (3.1%), and passes the marks that were set beforehand."], "members": [{"member": "BMe2(OH)", "note": "The lowest dimer found is a loose pair, with no bonded bridge.", "ωB97M-V": 20.0, "PBE0-D3(BJ)": 20.8, "r²SCAN-D4": 20.7, "ωB97M(2)": 19.4, "CCSD(T)": 20.4}, {"member": "AlMe2(OH)", "note": "The dimer is bridged by 2 OH.", "ωB97M-V": 228.9, "PBE0-D3(BJ)": 229.9, "r²SCAN-D4": 234.3, "ωB97M(2)": 226.4, "CCSD(T)": 232.7}, {"member": "GaMe2(OH)", "note": "The dimer is bridged by 2 OH.", "ωB97M-V": 176.4, "PBE0-D3(BJ)": 171.5, "r²SCAN-D4": 178.7, "ωB97M(2)": 176.8, "CCSD(T)": 180.6}, {"member": "InMe2(OH)", "note": "The dimer is bridged by 2 OH.", "ωB97M-V": 201.6, "PBE0-D3(BJ)": 192.0, "r²SCAN-D4": 201.0, "ωB97M(2)": 201.7, "CCSD(T)": 203.4}], "agreement": {"margin": 4.0, "all methods": {"on_each_member's_sign": {"agree": 4, "disagree": 0}, "on_each_pair's_order": {"agree": 6, "disagree": 0}}, "PBE0-D3(BJ) against ωB97M-V": {"on_each_member's_sign": {"agree": 4, "disagree": 0}, "on_each_pair's_order": {"agree": 6, "disagree": 0}, "mean_difference": -3.17, "mean_absolute_difference_as_percent_of_the_mean_size": 2.6, "mean_absolute_difference_in_changes_between_members_as_percent_of_their_mean_size": 5.8}, "r²SCAN-D4 against ωB97M-V": {"on_each_member's_sign": {"agree": 4, "disagree": 0}, "on_each_pair's_order": {"agree": 6, "disagree": 0}, "mean_difference": 1.95, "mean_absolute_difference_as_percent_of_the_mean_size": 1.4, "mean_absolute_difference_in_changes_between_members_as_percent_of_their_mean_size": 3.0}, "ωB97M(2) against ωB97M-V": {"on_each_member's_sign": {"agree": 4, "disagree": 0}, "on_each_pair's_order": {"agree": 6, "disagree": 0}, "mean_difference": -0.65, "mean_absolute_difference_as_percent_of_the_mean_size": 0.6, "mean_absolute_difference_in_changes_between_members_as_percent_of_their_mean_size": 1.4}, "CCSD(T) against ωB97M-V": {"on_each_member's_sign": {"agree": 4, "disagree": 0}, "on_each_pair's_order": {"agree": 6, "disagree": 0}, "mean_difference": 2.55, "mean_absolute_difference_as_percent_of_the_mean_size": 1.6, "mean_absolute_difference_in_changes_between_members_as_percent_of_their_mean_size": 2.1}}}]}